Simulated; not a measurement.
{"material": "amorphous SiO₂/largely crystalline HfO₂ with an oxide layer of 75% Ac and 25% Mg", "family": "dipole layers between amorphous silica and largely crystalline hafnia", "design": {"dopant": "Mg", "codopant": "Ac", "share": 75}, "added_cations_1e14_per_cm2": {"Ac": 5.44, "Mg": 1.81}, "method": "Learned potentials made this structure. NEP89 quenched the two films, and PET-MAD relaxed them, and then, with every mass set to 25 u, melted the middle of the stack at 5000 K, held it at 3200 K for 4.5 ps, cooled it to 1400 K in 9 ps and then to 100 K, and relaxed it. r²SCAN at 500 eV (PAW, Γ point, dipole correction) then relaxed it for up to 12 steps, towards 0.12 eV/Å. Atoms tagged 0 stayed where the potentials put them, and those tagged 2 moved as one body. The undoped stacks' and crystalline oxides' values were calculated beforehand in the DFT code, with the same PAW files. A threshold shift is the vacuum step of a blank, which is the same stack with a layer of HfO₂, less this stack's.", "check_against_measurements": "This method missed its check: for six elements, differences between mean shifts were 0.32 V off, where 0.25 was allowed and predicting no change gives 0.44. That supports a large change's direction, and not its size. The other quantities are unchecked. No measured shift was compared for Ac.", "limits": "There is no silicon channel, gate metal or fixed charge, and the layer was put at the interface by hand. The potentials have no explicit long-range electrostatics. PET-MAD's energies favour large dipoles more than r²SCAN's do, so it probably exaggerates differences between layers. The slab's free faces can set its gap. The melt's height is fixed by an assumed volume for each oxide, which the added thickness mostly repeats.", "note": "This is one small glass. Its step scatters from glass to glass by 0.6 to 1.2 V, depending on the layer, so only the mean of many is a prediction. A state's shares are as the DFT code divides it among the atoms, and another division would give other shares.", "zero_of_the_shifts": "The blank only adds HfO₂ to HfO₂, which should shift nothing, yet its vacuum step lies 0.26 ± 0.05 V from that of the stack with no layer, for an unknown cause. So the zero of these shifts is unsure by about that much, and those from the blank were mostly more negative than the measured ones.", "threshold_shift_of_all_cells_V": {"mean": -0.437, "standard_error": 0.076, "cells": 127, "mean_from_the_stack_with_no_layer": -0.168}, "r2SCAN": {"vacuum_step_hafnia_less_silica_eV": -1.272, "slab_gap_eV": 4.322, "highest_filled_state_shares": {"O": 0.94, "Si": 0.0, "Hf": 0.01, "Ac": 0.03, "Mg": 0.02}, "lowest_empty_state_shares": {"O": 0.45, "Si": 0.0, "Hf": 0.52, "Ac": 0.02, "Mg": 0.01}, "threshold_shift_V": 0.127, "largest_force_left_eV_per_angstrom": 0.105, "dopants": {"Ac": {"effective_coordination_number": 5.54, "oxygen_bond_angstrom": 2.529, "share_of_its_oxygens_on_Si": 0.48, "share_of_its_oxygens_on_Hf": 0.73}, "Mg": {"effective_coordination_number": 4.09, "oxygen_bond_angstrom": 2.043, "share_of_its_oxygens_on_Si": 0.33, "share_of_its_oxygens_on_Hf": 0.56}}, "Si_O_Si_bridges": 40, "oxygens_on_one_Si": 16, "O_O_bonds": 0}, "structure_from_the_learned_potentials": {"cell_angstrom": [10.5, 10.5, 29.0], "elements": "O O O O O O O O O Si O O Si Si O Si Si Si O O O O O O O Si O O O O O Si O O O O O O O O O O Si Si Si O Si O O O Si O O O Si Si O O Si Si Si O Si O Si Si O O Si O Si Si O Hf O O Hf Hf Hf O O Hf Hf O O O O Hf O O O O Hf Hf Hf Hf Hf O O O O Hf Hf O O O Hf O Hf O O O Hf Hf O O Hf O O Hf O Hf O O O Hf Hf O O O O O O Hf O O O O O O O O O O O O O O Ac Ac O O Ac O Ac Mg O Ac O O Ac O Mg", "tags": "0110111011010100010100100010011100100001110011011111110100010000010011112111221212211112112211111122211222221222112122222212122111112212221211111111111111111111111", "positions_angstrom": [[2.528, 2.356, 7.568], [3.88, 9.122, 8.916], [9.191, 10.214, 10.555], [9.384, 2.866, 5.296], [4.012, 2.011, 9.987], [7.321, 3.999, 12.25], [1.332, 3.647, 16.36], [5.701, 1.542, 7.954], [2.659, 0.476, 11.606], [2.371, 8.642, 9.309], [9.777, 0.232, 5.565], [1.515, 1.005, 15.722], [1.121, 2.605, 8.342], [8.538, 10.271, 12.042], [4.651, 5.591, 5.026], [5.046, 5.304, 8.18], [5.757, 1.38, 6.341], [10.063, 9.377, 9.472], [10.267, 6.33, 7.381], [8.118, 1.357, 12.398], [6.161, 8.542, 7.683], [0.676, 4.146, 8.186], [4.585, 9.19, 12.293], [8.3, 8.687, 6.014], [2.06, 7.514, 8.166], [2.782, 2.344, 5.95], [2.495, 8.318, 10.935], [6.246, 7.569, 5.24], [6.214, 5.723, 7.148], [10.036, 7.814, 9.938], [1.161, 9.73, 9.306], [9.709, 6.39, 10.684], [2.756, 3.814, 5.262], [6.211, 10.37, 5.866], [6.573, 2.122, 10.434], [10.495, 1.789, 7.501], [9.468, 9.701, 8.02], [2.093, 6.323, 5.857], [4.251, 1.66, 5.728], [6.099, 8.501, 10.263], [1.355, 2.122, 9.873], [6.019, 6.94, 12.489], [6.706, 8.83, 6.186], [8.045, 3.649, 5.882], [2.998, 9.443, 12.075], [5.575, 2.294, 12.923], [3.29, 5.213, 5.844], [4.653, 9.379, 18.027], [2.57, 3.218, 11.892], [4.796, 6.628, 9.09], [3.519, 9.453, 19.196], [5.444, 4.028, 9.092], [7.206, 9.401, 12.341], [8.707, 6.761, 11.913], [1.117, 7.121, 6.895], [6.921, 2.448, 11.992], [1.428, 1.684, 5.301], [7.371, 4.934, 5.054], [9.78, 4.975, 8.147], [2.66, 1.959, 10.878], [6.162, 5.963, 5.543], [6.855, 2.518, 5.905], [9.676, 9.382, 6.449], [8.59, 4.231, 7.322], [10.389, 1.69, 5.869], [5.237, 8.205, 8.946], [3.717, 4.89, 7.375], [0.492, 8.458, 6.204], [5.98, 8.449, 11.876], [9.14, 5.35, 9.58], [5.422, 2.404, 9.315], [1.792, 2.509, 15.216], [3.584, 9.131, 23.974], [1.971, 6.56, 19.797], [2.981, 2.977, 19.016], [2.219, 9.042, 13.435], [1.835, 2.73, 23.544], [1.836, 7.979, 23.542], [10.134, 4.547, 15.695], [7.087, 6.69, 23.91], [3.603, 5.447, 20.253], [3.584, 5.315, 22.443], [5.335, 7.978, 23.542], [5.491, 5.988, 17.855], [2.128, 5.568, 13.622], [8.024, 6.816, 15.094], [9.003, 2.999, 16.232], [0.089, 0.066, 22.443], [7.096, 5.387, 20.245], [0.2, 5.543, 20.253], [0.083, 3.881, 23.967], [5.334, 9.446, 22.154], [0.07, 9.756, 18.368], [7.255, 2.371, 17.05], [5.474, 6.628, 19.82], [5.209, 1.876, 14.851], [7.653, 5.686, 13.318], [6.019, 5.223, 14.602], [0.086, 6.691, 23.91], [3.586, 1.441, 23.916], [1.836, 4.194, 22.152], [6.706, 9.678, 18.464], [9.251, 7.448, 16.793], [8.837, 9.449, 22.15], [1.837, 1.468, 21.962], [8.838, 6.72, 21.956], [8.835, 2.728, 23.537], [0.086, 9.133, 23.968], [8.847, 1.462, 19.868], [7.082, 3.879, 23.963], [5.332, 1.466, 21.956], [7.086, 1.439, 23.907], [8.968, 4.753, 19.467], [6.122, 6.711, 16.052], [5.335, 6.717, 21.959], [6.064, 1.034, 17.979], [5.333, 2.729, 23.537], [8.834, 4.198, 22.149], [8.841, 1.47, 21.954], [0.085, 5.314, 22.442], [1.838, 6.716, 21.959], [7.085, 0.063, 22.441], [0.184, 6.546, 15.712], [3.585, 3.882, 23.97], [10.234, 9.245, 16.36], [7.084, 5.315, 22.442], [3.585, 0.064, 22.448], [7.32, 8.278, 17.073], [4.404, 0.216, 15.094], [7.15, 0.358, 20.266], [3.517, 7.986, 19.912], [3.719, 0.177, 20.229], [1.838, 9.443, 22.15], [8.836, 7.981, 23.538], [7.118, 1.293, 15.349], [3.585, 6.69, 23.914], [0.086, 1.44, 23.914], [5.333, 4.196, 22.148], [0.613, 2.855, 14.127], [7.086, 9.131, 23.967], [6.452, 8.26, 19.778], [7.704, 3.035, 19.01], [10.134, 3.057, 19.767], [10.498, 0.273, 20.162], [2.102, 6.318, 17.921], [9.527, 4.93, 13.828], [3.34, 2.951, 14.896], [9.641, 9.806, 13.123], [4.162, 4.992, 12.884], [2.975, 9.202, 15.847], [8.774, 0.412, 18.063], [2.084, 9.571, 18.372], [5.097, 2.283, 19.76], [9.93, 7.995, 18.688], [9.58, 0.808, 14.966], [1.521, 2.662, 20.262], [0.505, 5.763, 11.413], [3.419, 4.539, 17.228], [5.564, 3.194, 16.523], [9.119, 5.428, 17.577], [0.453, 7.336, 13.387], [4.472, 7.412, 15.458], [0.942, 4.204, 12.638]]}, "structure_after_r2SCAN": {"cell_angstrom": [10.5, 10.5, 29.0], "elements": "O O O O O O O O O Si O O Si Si O Si Si Si O O O O O O O Si O O O O O Si O O O O O O O O O O Si Si Si O Si O O O Si O O O Si Si O O Si Si Si O Si O Si Si O O Si O Si Si O Hf O O Hf Hf Hf O O Hf Hf O O O O Hf O O O O Hf Hf Hf Hf Hf O O O O Hf Hf O O O Hf O Hf O O O Hf Hf O O Hf O O Hf O Hf O O O Hf Hf O O O O O O Hf O O O O O O O O O O O O O O Ac Ac O O Ac O Ac Mg O Ac O O Ac O Mg", "tags": "0110111011010100010100100010011100100001110011011111110100010000010011112111221212211112112211111122211222221222112122222212122111112212221211111111111111111111111", "positions_angstrom": [[2.528, 2.356, 7.568], [3.917, 9.116, 8.921], [9.303, 10.285, 10.515], [9.384, 2.866, 5.296], [4.074, 1.986, 9.949], [7.503, 4.09, 12.16], [1.67, 3.885, 16.309], [5.701, 1.542, 7.954], [2.71, 0.554, 11.592], [2.396, 8.664, 9.291], [9.777, 0.232, 5.565], [1.791, 1.209, 15.802], [1.121, 2.605, 8.342], [8.652, 10.367, 12.001], [4.651, 5.591, 5.026], [5.046, 5.304, 8.18], [5.757, 1.38, 6.341], [10.143, 9.428, 9.44], [10.267, 6.33, 7.381], [8.28, 1.465, 12.319], [6.161, 8.542, 7.683], [0.676, 4.146, 8.186], [4.691, 9.265, 12.167], [8.3, 8.687, 6.014], [2.06, 7.514, 8.166], [2.782, 2.344, 5.95], [2.494, 8.411, 10.933], [6.246, 7.569, 5.24], [6.214, 5.723, 7.148], [10.162, 7.864, 9.868], [1.23, 9.799, 9.213], [9.812, 6.442, 10.603], [2.756, 3.814, 5.262], [6.211, 10.37, 5.866], [6.662, 2.176, 10.397], [10.495, 1.789, 7.501], [9.468, 9.701, 8.02], [2.093, 6.323, 5.857], [4.251, 1.66, 5.728], [6.201, 8.464, 10.222], [1.39, 2.156, 9.873], [6.192, 7.044, 12.514], [6.706, 8.83, 6.186], [8.045, 3.649, 5.882], [3.104, 9.537, 12.034], [5.756, 2.403, 12.899], [3.29, 5.213, 5.844], [5.068, 9.563, 17.895], [2.712, 3.303, 11.81], [4.793, 6.627, 9.085], [3.94, 9.671, 19.061], [5.467, 4.034, 9.076], [7.295, 9.529, 12.258], [8.84, 6.882, 11.821], [1.117, 7.121, 6.895], [7.074, 2.544, 11.936], [1.428, 1.684, 5.301], [7.371, 4.934, 5.054], [9.78, 4.975, 8.147], [2.73, 2.017, 10.845], [6.162, 5.963, 5.543], [6.855, 2.518, 5.905], [9.676, 9.382, 6.449], [8.59, 4.231, 7.322], [10.389, 1.69, 5.869], [5.267, 8.196, 8.959], [3.717, 4.89, 7.375], [0.492, 8.458, 6.204], [6.105, 8.516, 11.838], [9.145, 5.394, 9.561], [5.477, 2.414, 9.311], [2.086, 2.683, 15.23], [4.047, 9.398, 23.781], [2.437, 6.8, 19.621], [3.329, 3.162, 18.772], [2.388, 9.17, 13.426], [2.298, 2.997, 23.351], [2.298, 8.246, 23.349], [10.498, 4.744, 15.548], [7.55, 6.957, 23.718], [4.068, 5.665, 20.037], [4.047, 5.582, 22.251], [5.798, 8.245, 23.35], [5.968, 6.195, 17.704], [2.312, 5.652, 13.508], [8.385, 7.013, 14.924], [9.305, 3.258, 16.078], [0.551, 0.332, 22.25], [7.539, 5.648, 20.088], [0.639, 5.84, 20.065], [0.546, 4.148, 23.775], [5.796, 9.712, 21.962], [0.469, 10.022, 18.13], [7.584, 2.624, 16.902], [5.919, 6.865, 19.638], [5.464, 1.944, 14.837], [7.91, 5.766, 13.255], [6.39, 5.334, 14.615], [0.549, 6.958, 23.717], [4.049, 1.708, 23.724], [2.298, 4.461, 21.959], [7.113, 9.899, 18.299], [9.61, 7.667, 16.639], [9.3, 9.716, 21.958], [2.3, 1.735, 21.769], [9.301, 6.987, 21.763], [9.298, 2.995, 23.344], [0.549, 9.399, 23.775], [9.248, 1.731, 19.648], [7.545, 4.146, 23.77], [5.794, 1.733, 21.763], [7.549, 1.706, 23.714], [9.413, 5.005, 19.322], [6.485, 6.944, 15.904], [5.798, 6.984, 21.766], [6.482, 1.252, 17.88], [5.796, 2.996, 23.344], [9.297, 4.464, 21.956], [9.303, 1.736, 21.762], [0.547, 5.581, 22.249], [2.3, 6.983, 21.766], [7.548, 0.33, 22.248], [0.516, 6.736, 15.554], [4.048, 4.149, 23.777], [10.667, 9.412, 16.18], [7.547, 5.581, 22.249], [4.048, 0.331, 22.255], [7.69, 8.54, 16.859], [4.702, 0.268, 15.042], [7.638, 0.555, 20.101], [3.972, 8.231, 19.826], [4.137, 0.429, 20.058], [2.301, 9.71, 21.957], [9.299, 8.248, 23.346], [7.421, 1.491, 15.253], [4.048, 6.956, 23.721], [0.548, 1.707, 23.721], [5.795, 4.462, 21.955], [0.915, 3.015, 14.12], [7.548, 9.397, 23.774], [6.912, 8.48, 19.61], [8.091, 3.289, 18.858], [10.549, 3.322, 19.57], [11.014, 0.655, 19.912], [2.577, 6.744, 17.733], [9.8, 5.049, 13.684], [3.631, 3.083, 14.831], [9.76, 9.894, 13.066], [4.388, 5.015, 12.906], [3.215, 9.207, 15.801], [9.211, 0.698, 17.837], [2.477, 9.759, 18.292], [5.443, 2.619, 19.563], [10.211, 8.331, 18.524], [9.881, 1.0, 14.856], [1.862, 2.52, 19.869], [0.628, 5.813, 11.262], [3.814, 4.84, 17.0], [5.814, 3.329, 16.475], [9.509, 5.682, 17.444], [0.621, 7.481, 13.216], [4.71, 7.379, 15.389], [1.124, 4.334, 12.538]]}, "run_times": ["melt and quench of 2 cells with the learned potential PET-MAD, 64 runs (163 atoms): 2,132 to 4,833 s each on 4 vCPUs (AMD EPYC, Intel Xeon).", "r²SCAN relaxation, 127 runs (163 atoms): 269 to 2,180 s each on 16 vCPUs (AMD EPYC, Intel Xeon).", "HSE06 single point, 4 runs (163 atoms): 701 to 1,604 s each on 16 vCPUs (AMD EPYC, Intel Xeon)."]}